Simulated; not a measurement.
{"formula": "Ra2YbSbO6", "space_group": "Fm-3m", "property": "magnetic ground state among collinear orders", "method": {"name": "r²SCAN", "program": "dft", "known_error": "On compounds of Ce, Yb and the actinides in our tests, it told rightly whether a magnet has a net moment or is an antiferromagnet in 29 of 41, and gave moments to 30 of 43 that have no magnetic order."}, "notes": ["The moments are spins alone, and a site's is that within a sphere whose radius is about 0.4 of its atom's shortest bond.", "Nearly all the compounds of Ra from which the hull is built are copies of like elements' compounds, so a missing competing phase is likelier than usual.", "r²SCAN binds trivalent Yb too weakly, by about 0.6 eV for each Yb atom beyond its usual error, and divalent YbCl₂ by 0.4, in our tests against measurement. It also puts Yb's filled 4f levels too high, which narrows the gap of a compound of divalent Yb or closes it.", "Beside the open 4f shell of trivalent Ce, Eu or Yb, the gap in r²SCAN usually opens at the 4f levels, and was 4 to 8 times too narrow in our tests on five oxides."], "caution": "Some of these results are doubtful; see the notes after them.", "values": {"magnetic_order": "antiferromagnetic", "kind_of_order_is_decided_in_this_method": false, "net_moment_μB_per_formula_unit": 0.0, "site_moments_μB": {"Yb": [0.93, -0.93]}, "list_of_orders_from_another_structure_or_filling": [{"order": "parallel spins", "energy_meV_per_magnetic_atom": 0}, {"order": "the ground state's order (spins opposed in half of the Yb–Yb pairs at 5.99 Å)", "energy_meV_per_magnetic_atom": 0.1}, {"order": "spins opposed in 2/3 of the Yb–Yb pairs at 5.99 Å", "energy_meV_per_magnetic_atom": 4.0}]}, "structure": {"cell": {"a": 8.472}, "sites": [["Ra", "8c", 0.25, 0.25, 0.25], ["Yb", "4a", 0, 0, 0], ["Sb", "4b", 0.5, 0.5, 0.5], ["O", "24e", 0.2628, 0, 0]], "relaxed_in": "r²SCAN", "starting_structure": "a guess, made by putting other elements into another crystal's structure, with its cell estimated from like compounds, by learned potentials and a fit to DFT's volumes"}, "ground_state": {"method": "r²SCAN", "program": "dft", "energy_above_hull_meV_per_atom": 0}, "notes_on_the_results": {"notes": ["By their coarse meshes of k-points, the list's energies can be several meV off.", "The runs in the list of orders had another structure, spin state or filling of the orbitals than the ground state, so their energies don't measure the coupling of its spins.", "The magnetic order is undecided, since the lowest states are too close to rank with confidence. One of them has a net moment of 1.0 μB per formula unit, and the values are for another. Spins are opposed in half of the Yb–Yb pairs at 5.99 Å and in all at 8.47 Å. The spins form alternating (111) layers, 4.9 Å apart.", "This is the lowest state found from 11 collinear starts. The list's distances and energies, per Yb, are from rougher runs with fewer k-points, on one structure close to the final one. With the two compared states relaxed and with the full k-points, this state lies 0.5 meV per Yb below parallel spins. In the rougher runs, an opposed order at +0.1 meV per Yb has a gap in r²SCAN that is 0.17 eV wider than parallel spins'.", "Parallel spins gain 384 meV per Yb on leaving the crystal's symmetry, under which the electrons share a degenerate level's orbitals equally. That comes from filling some of those orbitals rather than others, together with the distortion, and mostly from the filling if the atoms hardly move. The comparison of the orders allows for it.", "Spin–orbit coupling, which the search of orders leaves out, splits an f shell's levels by itself, so the real crystal may gain nothing by distorting.", "Its bands and formation energy have no values with spin–orbit coupling, since the further runs for that didn't find the crystal's gap again, even without the coupling.", "The sizes of their spin moments in μB with the coupling, and in brackets without it, are: Yb 0.85 (0.93)."]}}